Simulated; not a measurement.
{"fragment": "Ir(Me-amd)", "formula": "IrC4H9N2", "covered_by": "Si*, 24 in the cell, or 15.3 a nm²", "abbreviations": {"Me-amd": "N,N'-dimethylacetamidinate, C4H9N2"}, "face": "IrSi(011)", "about": "Part of a network of reactions for the thermal atomic layer deposition of IrSi on itself. The slab was cut from the crystal at rev-vdW-DF2's lattice (a = 5.556, b = 3.295, c = 6.265 Å), and is 7.4 Å thick, with its lowest 50% of atoms held and Si outermost. In rev-vdW-DF2 it had the lowest surface energy, by only 1 to 3%, of 38 endings of 9 low-index faces that aren't polar, each in its smallest cell, at chemical potentials midway between those of the film's equilibria with its two neighbouring solids. In rev-vdW-DF2's tests of this slab with Cl, CO and an adatom, a finer k-mesh than the energies' moved an energy of adsorption by up to 0.03 eV (1.6%), and more held layers by 0.07 eV (4.1%), where the percentages are of those energies' mean size.", "method": "Plane-wave PAW DFT in our DFT code. rev-vdW-DF2 made the structures and vibrations, from starts that learned potentials proposed, and r²SCAN+rVV10, optB88-vdW and RPBE are single points on those structures. optB88-vdW is close kin to rev-vdW-DF2, so their agreement shows little. RPBE has no dispersion, so it binds large fragments too weakly, to the slab and to each other. A star marks what is adsorbed. Energies are electronic, with no zero-point energy unless they say so. PET-MAD ran with D3 dispersion. The slab is Ir48Si48, with its lowest 48 atoms held, in a cell of 1.57 nm² by 27.5 Å, with a dipole correction. Its k-mesh is 2×2 shifted for structures and 2×2 shifted for energies, which are extrapolated from a Gaussian smearing of 0.2 eV. Each energy had a search for lower electronic states. rev-vdW-DF2's also tested for a magnet, and the other methods have spin only where it found one. In a bond or a structure the slab's atoms are marked (s) and the layer's (l), and z is from the slab's highest atom under the layer alone. Atoms count as bonded within 1.22 times the sum of their covalent radii plus 0.1 Å, and hollows of different stacking aren't told apart. Wavenumbers are with the slab held still, so by the reduced mass the stretch of a bond to one of its atoms is too low, by up to about half where that atom is much the lighter. The layer is held still too, so the stretch of a heavy atom's bond to one of its light atoms can be several times too low. The layer serves as the surface. Its atoms stay near their places in the lowest arrangement found in which all touch the slab, and none of the slab's moves by over about 1.8 Å. Each energy is taken against that layer alone. Whatever the equation names is added to the whole layer. Whether such a layer would form, or last at a process's temperature, isn't tested here.", "the_layer_alone_in_rev-vdW-DF2": {"copies_by_their_bonds": {"Si to 2 Ir and 1 Si": 7, "Si to 1 Si": 7, "Si to 1 Ir and 1 Si": 6, "Si to 1 Ir and 2 Si": 3, "Si to 2 Ir": 1}, "contacts_of_bonding_length_between_copies": {"Si–Si": 36}}, "known_errors": ["Against 9 binding energies of H, O and small molecules on Ru, Rh and Ir, derived from measurements, the mean absolute error was 0.33 eV (29% of the mean size) in rev-vdW-DF2, 0.49 (43%) in r²SCAN+rVV10, 0.33 (29%) in optB88-vdW and 0.29 (25%) in RPBE. In rev-vdW-DF2, all of them were too strong. RPBE's error is mostly that of NH₃ and two alkanes, which it binds too weakly or not at all. In rev-vdW-DF2, 7 differences between them of over 0.2 eV (0.61 on average) were 25% off, and 100% had the right sign. So rev-vdW-DF2 missed our pass mark (0.2 eV and 25%, with differences under 50% off and 85% right in sign). Trends between faces are barely tested. No measured case had a halogen, a precursor or a large ligand, or was on Mo or a compound.", "In all 26 whole reactions that were checked against tabulated enthalpies (of metal halides, carbonyls and RuO₄), all four methods put the way from the gaseous precursor to the film too far uphill, by a mean 1.6 to 1.9 eV a molecule (47% to 57% of the mean size). Their spread doesn't show this error, and how it's shared among the steps is unknown.", "That check is of clean faces. Among spectators only two values were checked, water's binding among O on Ru and CO's barrier to burning among O on Rh (with 0.44 of a layer, against the measured 0.5), and the mean absolute error was 0.18 eV (20% of the mean size) in rev-vdW-DF2, 0.33 (37%) in r²SCAN+rVV10, 0.18 (21%) in optB88-vdW and 0.27 (30%) in RPBE. These are too few for a pass.", "A lower arrangement may exist. A fragment that is no step's reactant has seldom had such a start.", "Of 161 random states and tops on covered faces, a search twice as long from another seed found one lower by over 0.1 eV for 29 (18%), by 1.12 eV at most, and only a higher one for 25. It found one for 1 of the 2 that had none.", "In 14 random cases with no spin in the narrower cells, VASP's r²SCAN+rVV10 gave the saddles' heights over their two ends within 0.008 eV of this program's on average (1.0% of their mean size), and 0.04 eV at worst."], "search": "The learned potential PET-MAD relaxed 112 starts, and then 96 changes to the lowest. Another learned potential relaxed the lowest again, with more starts. DFT relaxed 5 of the proposed structures.", "reaction": "Ir(solid) + 4 CH4(g) + 2 NH3(g) → Ir(Me-amd)* + 6.5 H2(g)", "its_energy_eV": {"covered": {"rev-vdW-DF2": 1.8, "r²SCAN+rVV10": 1.95, "optB88-vdW": 1.72, "RPBE": 3.37, "range": "1.65 eV, 75% of their mean size (0.23 eV without RPBE)", "signs": "agree"}, "clean": {"rev-vdW-DF2": 3.29, "r²SCAN+rVV10": 3.67, "optB88-vdW": 3.16, "RPBE": 5.12}}, "rise_from_the_clean_face_eV": {"rev-vdW-DF2": -1.49, "r²SCAN+rVV10": -1.72, "optB88-vdW": -1.44, "RPBE": -1.75, "range": "0.31 eV, 19% of their mean size (0.28 eV without RPBE)", "signs": "agree"}, "in_rev-vdW-DF2": {"bonded": "Ir to 6 Si; N to 1 Si", "bonded_on_the_clean_face": "Ir to 4 Ir and 2 Si; N to 1 Si", "bonds_to_the_slab_Å": {"Ir1–Si(l)": [2.34, 2.37, 2.44, 2.44, 2.6], "Ir1–Si(s)": [2.41], "N12–Si(l)": [1.8]}, "own_bonds_Å": {"Ir1–N6": 2.15, "C2–N6": 1.46, "N6–C7": 1.32, "C7–C8": 1.5, "C7–N12": 1.36, "N12–C13": 1.46}, "bader_charge_e": -2.04, "bader_charges_e": {"Ir1": -1.42, "C2": 0.34, "N6": -1.1, "C7": 1.01, "C8": 0.02, "N12": -1.41, "C13": 0.34}, "work_function_eV": {"the_layer_alone": 4.74, "with_it": 3.69}, "structure_Å": "Ir1 0.00 0.00 2.20; C2 -1.53 -0.05 4.95; H3 -1.66 -1.09 5.28; H4 -1.70 0.63 5.80; H5 -2.30 0.16 4.20; N6 -0.21 0.15 4.34; C7 0.85 0.33 5.09; C8 0.81 0.24 6.60; H9 1.68 -0.30 6.97; H10 0.83 1.25 7.05; H11 -0.09 -0.27 6.94; N12 2.05 0.62 4.51; C13 3.25 0.85 5.31; H14 4.06 1.17 4.64; H15 3.11 1.64 6.06; H16 3.58 -0.07 5.82; Si(s) 0.44 0.08 -0.17; Si(l) 2.12 0.85 2.72; Si(l) -2.10 0.36 1.02; Si(l) -0.16 2.22 1.20; Si(l) -1.64 -1.95 1.69; Si(l) 0.95 -2.00 1.37"}, "doubts": ["Some of these results are doubtful; see the notes after them."], "notes_on_the_results": {"doubts": ["Ir(Me-amd)* moves an atom of the slab or the layer by 1.34 Å, so it doesn't simply lie on the face as that was cut.", "The layer itself may not last. In rev-vdW-DF2 a structure of it in which a copy rose out of contact with the slab lay 0.23 eV lower, and was set aside."]}, "run_times": ["a search for a fragment's layers with the learned potential PET-MAD (132 atoms): 5,184 s on 16 vCPUs (AMD EPYC).", "anneals by molecular dynamics, and relaxations with a learned potential, and not DFT (120 atoms): 86 s on one shared H100.", "relaxations with a learned potential, and not DFT, 2 runs (120 to 136 atoms): 2 to 44 s each on one shared H100.", "rev-vdW-DF2 relaxation of a slab in our DFT code, 10 runs (120 to 136 atoms): 141 to 938 s each on 16 vCPUs (AMD EPYC, Intel Xeon).", "rev-vdW-DF2 single point on a slab in our DFT code, with a search for lower electronic states, 5 runs (120 to 136 atoms): 59 to 506 s each on 16 vCPUs (AMD EPYC, Intel Xeon).", "a search for a fragment's poses with the learned potential PET-MAD (136 atoms): 1,435 s on 16 vCPUs (AMD EPYC).", "r²SCAN+rVV10 single point on a slab in our DFT code, with a search for lower electronic states, 2 runs (120 to 136 atoms): 219 to 268 s each on 16 vCPUs (AMD EPYC).", "optB88-vdW single point on a slab in our DFT code, with a search for lower electronic states, 2 runs (120 to 136 atoms): 71 to 121 s each on 16 vCPUs (Intel Xeon).", "RPBE single point on a slab in our DFT code, with a search for lower electronic states, 2 runs (120 to 136 atoms): 70 to 157 s each on 16 vCPUs (Intel Xeon).", "rev-vdW-DF2 force constants of an adsorbate by finite differences in our DFT code, 3 runs (136 atoms): 745 to 1,220 s each on 16 vCPUs (AMD EPYC, Intel Xeon)."]}